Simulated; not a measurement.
{"formula": "Rb2VO(P2O7)", "space_group": "P2_12_12_1", "property": "surface energy and band edges", "of": {"face": "(0 0 1)", "termination": "O, with O at 0.34 Å and O at 0.45 Å beneath it as cut"}, "method": {"name": "r²SCAN+U (U = 1 eV on V) on a slab, with HSE06 for the band edges that are marked so", "program": "dft", "known_error": "Magnets with a gap are untested, and on ten faces of other crystals ionisation energies were on average 0.8 eV too low in r²SCAN and 0.4 eV off in HSE06, and up to 1.7 and 1.1 too low. No slab in those tests had a U."}, "notes": ["The slab was started in the crystal's magnetic order, and no other was tried at the face.", "The moments are sizes, for each element's outermost atoms, however deep those lie. Each is within a sphere whose radius is about 0.4 of its atom's shortest bond, so a change in that bond at the face changes the value by that alone.", "The cut breaks 15.5 Rb–O (2.80 to 3.25 Å) bonds per nm², for the two new faces together.", "In the slab's middle, the orbitals that have a U started from the crystal's own filling. Near its faces they went on from a thinner slab's, which had started from that too. The free atoms were slightly shaken. The outer ions' other fillings weren't searched, and one may lie lower.", "The slab is bare and stoichiometric. A learned potential (PET-OMat) chose its cut and starting positions, from which r²SCAN+U relaxed it, with its middle held. A reconstruction may have been missed.", "The remaining notes are on the crystal's structure and ground state.", "r²SCAN+U can choose the wrong magnetic order, or give one to a crystal that really has none.", "A U can give moments to a compound with one d electron that really has none, as it does the metal SrVO₃, and VO₂, whose ions really pair."], "caution": "Some of these results are doubtful; see the notes after them.", "values": {"surface_energy_J_per_m2": 0.33, "ionisation_energy_eV": 5.49, "electron_affinity_eV": 2.82, "ionisation_energy_hse06_eV": 6.58, "electron_affinity_hse06_eV": 2.21, "gap_at_face_eV": 2.66, "tensile_surface_stress_averaged_over_directions_N_per_m": 0.3, "outer_atoms_move_out_from_slab_middle_A": {"O": 0.04}, "moment_within_spheres_of_topmost_atoms_μB": {"V": 0.71}, "their_moment_within_spheres_in_the_crystal_μB": {"V": 0.71}}, "structure": {"cell": {"a": 7.078, "b": 9.113, "c": 12.975}, "sites": [["Rb", "4a", 0.2269, 0.1702, 0.4079], ["Rb", "4a", 0.2285, 0.6085, 0.5912], ["V", "4a", 0.2471, 0.2414, 0.8081], ["P", "4a", 0.0056, 0.0282, 0.6521], ["P", "4a", 0.088, 0.0118, 0.1627], ["O", "4a", 0.0104, 0.6591, 0.3197], ["O", "4a", 0.0289, 0.9248, 0.0712], ["O", "4a", 0.055, 0.5609, 0.9553], ["O", "4a", 0.0542, 0.1694, 0.7123], ["O", "4a", 0.0908, 0.9254, 0.2647], ["O", "4a", 0.1335, 0.4379, 0.7834], ["O", "4a", 0.1765, 0.195, 0.9204], ["O", "4a", 0.1954, 0.9299, 0.6494]], "relaxed_in": "r²SCAN+U (U = 1 eV on V)", "starting_structure": "a measured one from the Crystallography Open Database", "slab": {"atoms": 104, "thickness_A": 25.9, "surface_cell": {"a": 7.08, "b": 9.11, "gamma": 90.0}}}, "ground_state": {"method": "r²SCAN+U", "program": "dft", "energy_above_hull_meV_per_atom": 0, "magnetic_order": "ferromagnetic", "kind_of_order_is_decided_in_this_method": false}, "notes_on_the_results": {"notes": ["In HSE06 the crystal and the slab may have their open shells in different states, so its band edges are less sure.", "The remaining notes are on the crystal's structure and ground state.", "The magnetic order is undecided, since the lowest states are too close to rank with confidence."]}, "run_times": {"this_property": ["The learned potential PET-OMat, first guess at the structure, which DFT may not use (52 atoms): 17 s on 4 vCPUs (AMD EPYC).", "The learned potential PET-OMat, screening and relaxations of candidate slabs, 6 runs: from 7 s (at most 96 atoms) to 28 min (at most 200 atoms, 11 faces) on 16 vCPUs (AMD EPYC), summing to 45 min.", "r²SCAN+U relaxation in a fixed cell, 9 runs (spin-polarised): from 63 s (52 atoms, 18 k-points, 7 steps) to 16 min (156 atoms, 4 k-points, cell with vacuum, 8 steps) on 16 vCPUs, summing to 42 min.", "r²SCAN+U single point, 12 runs (spin-polarised): from 30 s (52 atoms, 24 k-points) to 3.3 min (104 atoms, 4 k-points, cell with vacuum) on 16 vCPUs, summing to 16 min.", "r²SCAN+U single point with band energies, 4 runs (spin-polarised): from 25 s (52 atoms, 12 k-points, bands at 1 k-point) to 22 min (156 atoms, 6 k-points, bands at 17 k-points, cell with vacuum) on 16 vCPUs, summing to 31 min.", "HSE06 single point with band energies (52 atoms, 12 k-points, bands at 1 k-point, spin-polarised): 93 s on 32 vCPUs (Intel Xeon).", "HSE06 single point (52 atoms, 4 k-points, spin-polarised, cell with vacuum): 23 min on 16 vCPUs (AMD EPYC).", "HSE06 single point, 2 runs (104 atoms, 2 k-points, spin-polarised, cell with vacuum): 81 to 98 min each on 32 vCPUs (Intel Xeon).", "Together these used 138 vCPU-hours.", "These runs were for 3 cuts of its faces together."]}}